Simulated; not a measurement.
{"formula": "BiMnO4", "space_group": "I4_1/a", "property": "magnetic ground state among collinear orders", "method": {"name": "r²SCAN+U (U = 1.7 eV on Mn)", "program": "dft", "known_error": "On oxides and halides with a U in our tests, it told rightly whether a magnet has a net moment or is an antiferromagnet in 158 of 184, missed measured ordered moments by 0.3 μB on average, and gave an order to 10 of 11 that really have none. Its competing phases and elements may have used any of our builds. Put on one zero, their energies agreed within 0.13 meV per atom in nine of ten, but about one magnetic run in fifty ended in another state."}, "notes": ["The moments are spins alone, and a site's is that within a sphere whose radius is about 0.4 of its atom's shortest bond.", "The values with spin–orbit coupling rest on a further run, with no atom moved and the spins started along c. All the others leave it out.", "In our tests on oxides, the gap in r²SCAN with a U missed measured ones by 0.5 eV on average, and was about as often too wide as too narrow."], "caution": "Some of these results are doubtful; see the notes after them.", "values": {"magnetic_order": "antiferromagnetic", "kind_of_order_is_decided_in_this_method": true, "net_moment_μB_per_formula_unit": 0.0, "site_moments_μB": {"Mn": [1.59, -1.59]}, "with_spin_orbit": {"sizes_of_spin_moments_μB": {"Mn": 1.59}}, "without_it_on_the_same_k_points": {"sizes_of_spin_moments_μB": {"Mn": 1.59}}, "list_of_orders": [{"order": "the ground state's order (spins opposed in half of the Mn–Mn pairs at 3.87 Å and all at 5.07 Å)", "energy_meV_per_magnetic_atom": -1.5}, {"order": "spins opposed in 3/4 of the Mn–Mn pairs at 3.87 Å and half at 5.07 Å", "energy_meV_per_magnetic_atom": -1.5}, {"order": "parallel spins", "energy_meV_per_magnetic_atom": 0}, {"order": "spins opposed in half of the Mn–Mn pairs at 3.87 Å and none at 5.07 Å", "energy_meV_per_magnetic_atom": 0.4}, {"order": "spins opposed in all of the Mn–Mn pairs at 3.87 Å and none at 5.07 Å", "energy_meV_per_magnetic_atom": 1.0}]}, "structure": {"origin_choice": 2, "cell": {"a": 5.066, "c": 11.721}, "sites": [["Bi", "4a", 0, 0.25, 0.125], ["Mn", "4b", 0, 0.25, 0.625], ["O", "16f", 0.1369, 0.001, 0.2986]], "relaxed_in": "r²SCAN+U (U = 1.7 eV on Mn)", "starting_structure": "a calculated one from the Open Quantum Materials Database"}, "ground_state": {"method": "r²SCAN+U", "program": "dft", "energy_above_hull_meV_per_atom": 188}, "notes_on_the_results": {"notes": ["By their coarse meshes of k-points, the list's energies can be several meV off.", "Another structure of this formula, one built by analogy with a form of BiVO₄, in space group I4_1/amd, lies 14 meV per atom below the crystal.", "Spins are opposed in half of the Mn–Mn pairs at 3.87 Å and in all at 5.07 Å. The spins form (110) layers 1.8 Å apart, two up and two down.", "This is the lowest state found from 12 collinear starts. The list's distances and energies, per Mn, are from rougher runs with fewer k-points, on the structure relaxed from parallel spins. With the full k-points, and relaxed only where that promised a gain, this state lies 1.5 meV per Mn below parallel spins. Relaxing this order promised next to no gain, so its structure is the one to which the parallel start relaxed. The list leaves out further states, from +1.2 up.", "The electrons with a U may settle in several states, and this is the lowest that a search found in this cell."]}}